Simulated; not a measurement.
{"formula": "Sc8CSe3S4", "space_group": "R-3m", "property": "electric field gradients and quadrupole couplings", "method": {"name": "r²SCAN", "program": "dft", "known_error": "In our tests on 74 crystals, 83 quadrupole couplings of various elements lay typically 10% from the measured ones, and within 25% four times in five, though small ones can be far off."}, "notes": ["The gradients are for atoms at rest. Vzz is the tensor's principal value of largest size. A coupling is the size of eQVzz/h, for the isotope's tabulated quadrupole moment Q (Stone, IAEA, INDC(NDS)-0833, 2021). A site's number counts its element's sites in the structure's order."], "caution": "Some of these results are doubtful; see the notes after them.", "values": {"sites": {"Sc1": {"Vzz_1e21_V_per_m2": -0.33, "asymmetry": 0.0, "Vzz_axis": "along c", "isotope": "45Sc", "quadrupole_coupling_size_MHz": 1.77, "highest_NQR_line_MHz": 0.38}, "Sc2": {"Vzz_1e21_V_per_m2": -1.65, "asymmetry": 0.19, "Vzz_axis": "towards a neighbouring C", "isotope": "45Sc", "quadrupole_coupling_size_MHz": 8.76, "highest_NQR_line_MHz": 1.87}, "C": {"Vzz_1e21_V_per_m2": -0.03}, "Se": {"Vzz_1e21_V_per_m2": -3.66, "asymmetry": 0.25}, "S1": {"Vzz_1e21_V_per_m2": -1.17, "asymmetry": 0.0, "isotope": "33S", "quadrupole_coupling_size_MHz": 1.97, "highest_NQR_line_MHz": 0.985}, "S2": {"Vzz_1e21_V_per_m2": 1.1, "asymmetry": 0.71, "isotope": "33S", "quadrupole_coupling_size_MHz": 1.85, "highest_NQR_line_MHz": 1.0}}}, "structure": {"cell": {"a": 7.469, "c": 18.037}, "sites": [["Sc", "6c", 0, 0, 0.2416], ["Sc", "18h", 0.1461, 0.8539, 0.0786], ["C", "3a", 0, 0, 0], ["Se", "9e", 0.5, 0, 0], ["S", "3b", 0, 0, 0.5], ["S", "9d", 0.5, 0, 0.5]], "relaxed_in": "r²SCAN", "starting_structure": "a calculated one from the Alexandria database"}, "ground_state": {"method": "r²SCAN", "program": "dft", "energy_above_hull_meV_per_atom": 48, "magnetic_order": "none"}, "notes_on_the_results": {"notes": ["At C, Se, S1 and S2, a coarser mesh of k-points may change the gradient by up to a quarter, or by 0.04 × 10²¹ V/m² where it is small.", "At C the asymmetry comes out as 0.00. Only Vzz is given as a value, and it shows only that the gradient is near zero, since in a metal so small a one may be mostly the k-mesh's noise."]}, "run_times": {"this_property": ["r²SCAN single point with electric field gradients, 2 runs (16 atoms): 8 s (7×7×7 k-mesh) and 14 s (9×9×9 k-mesh) on 16 vCPUs (AMD EPYC)."]}}